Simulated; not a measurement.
{"step": "CH3CH(CH3)NCHCHNC(CH2)CH3* → CH3C(CH2)NCHCHNC(CH3)CH3* + H*", "face": "NiAl(100)", "about": "Part of a network of reactions for the thermal atomic layer deposition of NiAl on itself. The slab was cut from the crystal at rev-vdW-DF2's lattice (a = 2.881 Å), and is 8.6 Å thick, with its lowest 57% of atoms held and Al outermost. In rev-vdW-DF2 its surface energy is 26% above that of the lowest face that was tried, (110), at chemical potentials midway between those of the film's equilibria with its two neighbouring solids. In rev-vdW-DF2's tests of this slab with Cl, CO and an adatom, a finer k-mesh than the energies' moved an energy of adsorption by up to 0.02 eV (1.4%), a wider cell (where the site was the same) by 0.007 eV (0.4%), and more held layers by 0.03 eV (1.9%), where the percentages are of those energies' mean size.", "method": "Plane-wave PAW DFT in our DFT code. rev-vdW-DF2 made the structures and vibrations, from starts that learned potentials proposed, and r²SCAN+rVV10, optB88-vdW and RPBE are single points on those structures. optB88-vdW is close kin to rev-vdW-DF2, so their agreement shows little, and RPBE has no dispersion, so it binds large fragments too weakly. A star marks what is adsorbed. Each fragment is alone in its cell on a clean face, where a film that grows is crowded and rough. Energies are electronic, with no zero-point energy unless they say so. The slab is Al72Ni54, with its lowest 72 atoms held, in a cell of 1.49 nm² by 27.5 Å, with a dipole correction. Its k-mesh is 2×2 shifted for structures and 3×3 shifted for energies, which are extrapolated from a Gaussian smearing of 0.2 eV. Each energy had a search for lower electronic states. rev-vdW-DF2's also tested for a magnet, and the other methods have spin only where it found one. Wavenumbers are with the slab held still, so by the reduced mass the stretch of a bond to one of its atoms is too low, by up to about half where that atom is much the lighter. Reactants and products are each at their lowest found, and apart, from runs that aren't among those timed here. Free molecules and solids were relaxed in rev-vdW-DF2 too, in cells and meshes of their own, and each method has one cutoff for them and the slab. Atoms count as bonded within 1.22 times the sum of their covalent radii plus 0.1 Å, and hollows of different stacking aren't told apart.", "search": "The learned potential PET-MAD began 18 scans and 40 guesses with the bonds half made, and refined the lowest, which it also tried at 24 other places. Another learned potential climbed from 32 copies of the lowest tops. DFT tried 1 of the lowest paths, and a lower one may exist. Moves between sites and conformers are taken to be faster than the step. One calculator jumped between all these structures, which is the likely cause of any warning on its trajectory's energy.", "known_errors": ["Against 15 barriers of small molecules on Ru, Rh, Ir and NiAl, derived from measurements (three are those of functionals that match molecular beams, one of them RPBE), the mean absolute error was 0.41 eV (46% of the mean size) in rev-vdW-DF2, 0.50 (55%) in r²SCAN+rVV10, 0.35 (39%) in optB88-vdW and 0.16 (18%) in RPBE. On average rev-vdW-DF2 put the 7 from the gas 0.56 eV (77%) too low, the 5 splittings on the surface 0.29 eV (31%) too low and the 3 recombinations 0.28 eV (22%) too high. In rev-vdW-DF2, 29 differences between them of over 0.2 eV (0.87 on average) were 58% off, and 86% had the right sign. So rev-vdW-DF2 missed our pass mark (0.2 eV and 25%, with differences under 50% off and 85% right in sign). RPBE met it. Trends between faces are barely tested. No measured case had a halogen, a precursor or a large ligand, or was on Mo or a silicide.", "A random 162 steps were searched again on PET-MAD alone, about three times as hard and from another seed. In rev-vdW-DF2 its top was over 0.1 eV lower (about 14% of a typical barrier) in 24, and that much higher in 11. Only 10 of the lower ones were converged saddles that lead to the products, and those were at most 0.5 eV lower.", "As a test of the program alone, VASP made r²SCAN+rVV10 single points on the same structures for 1099 steps of smaller fragments without spin. Its barriers differed from our DFT code's by a mean 0.004 eV (0.6% of their mean size), and by at most 0.03."], "outcome": "The top is a saddle that was converged on DFT's forces, with a negative curvature along its mode. DFT relaxations from its two sides gave the structures before and after it. Those could stop at 0.05 eV/Å, so either may be a shelf and no true minimum.", "top_above_the_reactants_eV": {"rev-vdW-DF2": 0.54, "r²SCAN+rVV10": 0.53, "optB88-vdW": 0.58, "RPBE": 0.46, "range": "0.12 eV, 23% of their mean size (0.05 eV without RPBE)"}, "top_above_the_free_molecule_eV": {"rev-vdW-DF2": -4.48, "r²SCAN+rVV10": -4.87, "optB88-vdW": -4.59, "RPBE": -2.34, "range": "2.53 eV, 62% of their mean size (0.39 eV without RPBE)", "signs": "agree"}, "reaction_energy_eV": {"rev-vdW-DF2": -0.24, "r²SCAN+rVV10": -0.24, "optB88-vdW": -0.32, "RPBE": -0.05, "range": "0.27 eV, 127% of their mean size (0.08 eV without RPBE)", "signs": "agree"}, "rates": {"about": "By transition-state theory, at kT/h over the highest in free energy of the top and the two sides, with no tunnelling, diffusion or count of equivalent paths. Where two fragments meet, a constant is per site, and is to be multiplied by both coverages. The adsorbate's atoms vibrate harmonically on a rigid slab, with imaginary modes and those under 50 cm⁻¹ raised to that, which understates the entropy of what is loosely bound.", "°C": [200, 300, 400], "forward": {"rev-vdW-DF2_zero_point_change_to_the_top_eV": -0.15, "rev-vdW-DF2_prefactor_over_the_top_at_300_°C_per_s": "5.8e+12", "log10_rate_constant_per_s": {"rev-vdW-DF2": [8.6, 9.4, 9.9], "r²SCAN+rVV10": [8.7, 9.5, 10.0], "optB88-vdW": [8.2, 9.0, 9.6], "RPBE": [9.4, 10.1, 10.5], "range": [1.2, 1.1, 0.9], "range_without_RPBE": [0.5, 0.5, 0.4]}}, "backward": {"rev-vdW-DF2_zero_point_change_to_the_top_eV": 0.03, "rev-vdW-DF2_prefactor_over_the_top_at_300_°C_per_s": "1.6e+13", "log10_rate_constant_per_s": {"rev-vdW-DF2": [4.6, 6.1, 7.2], "r²SCAN+rVV10": [4.7, 6.2, 7.3], "optB88-vdW": [3.4, 5.1, 6.3], "RPBE": [7.4, 8.5, 9.2], "range": [4.0, 3.4, 2.9], "range_without_RPBE": [1.3, 1.1, 1.0]}}, "from_the_gas": {"about": "Of an ideal gas that is trapped at every collision, and then either leaves or takes this step, on 15 sites a nm².", "collisions_per_site_and_s_at_10_Pa": [6900.0, 6200.0, 5800.0], "log10_chance_per_collision": {"rev-vdW-DF2": [0.0, 0.0, 0.0], "r²SCAN+rVV10": [0.0, 0.0, 0.0], "optB88-vdW": [0.0, 0.0, 0.0], "RPBE": [0.0, 0.0, 0.0], "range": [0.0, 0.0, 0.0], "range_without_RPBE": [0.0, 0.0, 0.0]}}}, "in_rev-vdW-DF2": {"apart": {"CH3CH(CH3)NCHCHNC(CH2)CH3*": "C to 1 Al (×2); N to 2 Al (×2)", "CH3C(CH2)NCHCHNC(CH3)CH3*": "C to 1 Al (×3); N to 2 Al (×2)", "H*": "H to 1 Al"}, "along_the_path": {"before": {"eV_against_the_top_on_the_structures_mesh": -0.46, "parting_C15–H16_Å": 1.11, "bonded": "C to 1 Al (×3); N to 1 Al (×2)"}, "top": {"eV_against_the_top_on_the_structures_mesh": 0.0, "parting_C15–H16_Å": 1.56, "bonded": "C to 1 Al (×3); N to 1 Al (×2); H to 1 Al"}, "after": {"eV_against_the_top_on_the_structures_mesh": -0.54, "parting_C15–H16_Å": 3.27, "bonded": "C to 1 Al (×3); N to 1 Al (×2); H to 1 Al"}}, "at_the_top": {"bonds_to_the_slab_Å": {"C1–Al(s)": [2.09], "N9–Al(s)": [1.99], "C10–Al(s)": [2.08], "C12–Al(s)": [2.06], "N14–Al(s)": [1.94], "H16–Al(s)": [1.75]}, "own_bonds_Å": {"C1–C4": 1.47, "C4–C5": 1.5, "C4–N9": 1.32, "N9–C10": 1.47, "C10–C12": 1.57, "C12–N14": 1.48, "N14–C15": 1.36, "C15–C17": 1.51, "C15–C21": 1.51}, "bader_charge_e": -3.08, "bader_charges_e": {"C1": -0.57, "C4": 0.55, "C5": 0.01, "N9": -1.36, "C10": -0.25, "C12": -0.27, "N14": -1.32, "C15": 0.48, "C17": 0.02, "C21": 0.03}, "work_function_eV": {"clean": 4.24, "with_it": 3.5}, "largest_move_of_a_slab_atom_Å": 0.16, "wavenumbers_cm-1": "653i 81 88 123 137 149 170 188 200 202 243 253 273 315 350 380 414 452 470 490 533 552 581 616 627 637 796 816 840 850 900 922 924 955 970 980 997 1017 1025 1069 1082 1098 1221 1244 1259 1295 1305 1340 1342 1354 1390 1402 1405 1416 1423 1430 1441 1454 1479 2897 2907 2909 2928 2964 2972 2974 2989 3003 3005 3023 3029 3045", "structure_Å": "C1 0.00 0.00 2.13; H2 0.57 -0.61 2.84; H3 -1.03 -0.40 2.05; C4 0.02 1.43 2.46; C5 1.03 1.90 3.47; H6 1.44 1.06 4.03; H7 1.86 2.43 2.97; H8 0.58 2.62 4.18; N9 -0.73 2.28 1.78; C10 -0.41 3.72 1.80; H11 0.23 3.96 2.66; C12 -1.58 4.76 1.79; H13 -1.44 5.41 2.66; N14 -2.93 4.17 1.81; C15 -3.91 4.68 2.60; H16 -4.88 5.52 1.71; C17 -3.61 5.77 3.60; H18 -4.53 6.10 4.08; H19 -3.13 6.64 3.12; H20 -2.93 5.39 4.38; C21 -4.96 3.68 3.06; H22 -5.89 4.18 3.36; H23 -5.19 2.94 2.28; H24 -4.55 3.13 3.92; Al(s) 0.62 -0.28 0.15; Al(s) -1.41 1.76 -0.01; Al(s) 0.61 3.79 -0.01; Al(s) -1.45 5.79 0.00; Al(s) -3.41 3.71 -0.01; Al(s) -5.45 5.81 0.08"}}, "notes": ["Whatever has over nine atoms other than H is in a wider cell than the rest. Each energy is taken against its own cell's clean slab.", "No barrier was sought between the gas and its adsorbed state."], "run_times": ["a search for a fragment's poses with the learned potential PET-MAD (150 atoms): 1,391 s on 16 vCPUs (AMD EPYC).", "a search for a step's saddles with the learned potential PET-MAD (150 atoms): 836 s on 16 vCPUs (AMD EPYC).", "rev-vdW-DF2 search for a saddle and its ends in our DFT code, with the learned potential PET-MAD choosing the steps (150 atoms): 2,584 s on 16 vCPUs (Intel Xeon).", "rev-vdW-DF2 relaxation of a slab in our DFT code (126 atoms): 69 s on 16 vCPUs (Intel Xeon).", "rev-vdW-DF2 single point on a slab in our DFT code, with a search for lower electronic states, 3 runs (126 to 150 atoms): 41 to 738 s each on 16 vCPUs (AMD EPYC).", "r²SCAN+rVV10 single point on a slab in our DFT code, with a search for lower electronic states, 2 runs (126 to 150 atoms): 311 to 518 s each on 16 vCPUs (Intel Xeon).", "optB88-vdW single point on a slab in our DFT code, with a search for lower electronic states, 2 runs (126 to 150 atoms): 104 to 259 s each on 16 vCPUs (AMD EPYC, Intel Xeon).", "RPBE single point on a slab in our DFT code, with a search for lower electronic states, 2 runs (126 to 150 atoms): 70 to 196 s each on 16 vCPUs (AMD EPYC, Intel Xeon).", "searches for saddles and their ends with a learned potential, and not DFT (150 atoms): 19 s on one shared H100.", "rev-vdW-DF2 force constants of an adsorbate by finite differences in our DFT code, 4 runs (150 atoms): 1,112 to 3,747 s each on 16 vCPUs (AMD EPYC, Intel Xeon)."]}